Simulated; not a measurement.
{"formula": "K4PaPu3O12", "space_group": "Im-3m", "property": "electric field gradients and quadrupole couplings", "method": {"name": "r²SCAN+U (U = 1 eV on Pu)", "program": "dft", "known_error": "In our tests on 74 crystals, none a known magnet or with a U, 83 quadrupole couplings lay typically 10% from the measured ones, but small ones can be far off, and in four salts with nearly degenerate d orbitals Fe's Mössbauer splittings were mostly 1.6 to 3 times too large."}, "notes": ["The gradients are for atoms at rest. Vzz is the tensor's principal value of largest size. A coupling is the size of eQVzz/h, for the isotope's tabulated quadrupole moment Q (Stone, IAEA, INDC(NDS)-0833, 2021). A site's number counts its element's sites in the structure's order.", "Spin–orbit coupling is left out, which can move the gradients at and beside Pa and Pu. In our tests it moved some heavy elements' by next to nothing, and Bi's in Bi₂Se₃ by over half.", "The gradients are those of the magnetic state, whose order, uneven filling of the orbitals or slight distortion can give a site a gradient or an asymmetry that the structure's symmetry forbids. Where it makes a site's atoms differ, the largest is given. An NQR line leaves out the hyperfine field of that order, which would split it.", "The remaining notes are on the crystal's structure and ground state.", "Few compounds of Pa have been made, so a missing competing phase is likelier than usual.", "With spin–orbit coupling a gap in r²SCAN+U is usually too narrow, so it needn't be nearer the real one than the gap without.", "r²SCAN+U can choose the wrong magnetic order, or give one to a crystal that really has none."], "caution": "The crystal's structure or ground state is in some doubt; see the notes after the results.", "values": {"sites": {"K": {"Vzz_1e21_V_per_m2": 0.32, "asymmetry": 0.0, "Vzz_axis": "along ⟨111⟩", "isotope": "39K", "quadrupole_coupling_size_MHz": 0.461, "highest_NQR_line_MHz": 0.23}, "Pa": {"Vzz_1e21_V_per_m2": 0.0}, "Pu": {"Vzz_1e21_V_per_m2": null}, "O1": {"Vzz_1e21_V_per_m2": 5.24, "asymmetry": 0.0, "isotope": "17O", "quadrupole_coupling_size_MHz": 3.25, "highest_NQR_line_MHz": 0.974}, "O2": {"Vzz_1e21_V_per_m2": 2.84, "asymmetry": 0.0, "isotope": "17O", "quadrupole_coupling_size_MHz": 1.76, "highest_NQR_line_MHz": 0.528}}}, "structure": {"cell": {"a": 8.573}, "sites": [["K", "8c", 0.25, 0.25, 0.25], ["Pa", "2a", 0, 0, 0], ["Pu", "6b", 0, 0.5, 0.5], ["O", "12d", 0.25, 0, 0.5], ["O", "12e", 0.2519, 0, 0]], "relaxed_in": "r²SCAN+U (U = 1 eV on Pu)", "starting_structure": "a calculated one from the Alexandria database"}, "ground_state": {"method": "r²SCAN+U", "program": "dft", "energy_above_hull_meV_per_atom": 21, "magnetic_order": "antiferromagnetic"}, "notes_on_the_results": {"notes": ["In 10²¹ V/m², Vzz comes out as −8.64 (asymmetry 0.00) at Pu. That isn't given as a value, since the f shell may be partly filled, and this calculation can't be relied on for which of its orbitals are filled.", "Among the atoms of K, Vzz lies along 4 different directions.", "The remaining notes are on the crystal's structure and ground state.", "The ground state's moments on plutonium are the spins alone, without the orbital moments that spin–orbit coupling brings. The real moments on plutonium, and their order, may be quite different, or they may vanish.", "The electrons with a U may settle in several states, and this is the lowest that a search found in this cell.", "The ground state's band edges weren't searched for again with spin–orbit coupling, so its gap with that may be too wide."]}, "run_times": {"this_property": ["r²SCAN+U single point with electric field gradients (40 atoms, 54 k-points, spin-polarised): 39 s on 16 vCPUs (Intel Xeon)."]}}